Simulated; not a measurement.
{"formula": "Ca2SnO4", "space_group": "Pbam", "property": "phonon-limited carrier mobility", "of": {"carriers": "electrons"}, "method": {"name": "Iterated Boltzmann equation with all phonons and electron–phonon matrix elements in PBEsol at the structure given, dipoles and quadrupoles included, on bands that our own script fitted to HSE06's, without spin–orbit coupling", "program": "ABINIT 10.8.3, and our DFT code for HSE06's bands", "known_error": "It leaves out defects, dopants, polarons and two-phonon scattering, and in our tests ten mobilities of crystals without oxygen came out 0.7 to 3.2 times those measured, and those of KTaO₃'s and anatase's electrons, which lie in bands of d states, five and eight times."}, "notes": ["The conductivity mass is the harmonic mean over three axes.", "Values without an axis are means over directions.", "The acoustic phonons' share is that of the resistivity's mean over directions, on the coarser mesh of wavevectors.", "The remaining notes are on the crystal's structure and ground state.", "The gap in r²SCAN is typically 20 to 30% too narrow, by our tests."], "caution": "Some of these results are doubtful; see the notes after them.", "structure": {"cell": {"a": 5.745, "b": 9.714, "c": 3.266}, "sites": [["Ca", "4g", 0.0703, 0.3183, 0], ["Sn", "2b", 0, 0, 0.5], ["O", "4g", 0.2274, 0.0484, 0], ["O", "4h", 0.1356, 0.8072, 0.5]], "relaxed_in": "r²SCAN", "starting_structure": "a measured one from the Crystallography Open Database"}, "values": {"drift_mobility_300K_cm2_per_V_s": 130, "drift_mobility_by_axis_300K_cm2_per_V_s": {"a": 130, "b": 100, "c": 170}, "weighted_mobility_300K_cm2_per_V_s": 32, "diffusion_coefficient_300K_cm2_per_s": 3.4, "momentum_relaxation_time_300K_fs": 30, "acoustic_branches_share_of_resistance_to_nearest_5_percent": 0, "conductivity_mass_300K_in_electron_masses": 0.39, "conductivity_mass_by_axis_300K_in_electron_masses": {"a": 0.43, "b": 0.45, "c": 0.32}, "density_of_states_mass_of_all_valleys_300K_in_electron_masses": 0.39, "effective_density_of_states_300K_1e19_per_cm3": 0.6, "modelled_seebeck_coefficient_at_1e18_per_cm3_300K_microvolt_per_K": -320, "modelled_highest_power_factor_300K_microwatt_per_cm_K2": 3.4, "electronic_permittivity": 3.6, "static_permittivity": 12.7, "highest_phonon_energy_meV": 81}, "ground_state": {"method": "r²SCAN", "program": "our DFT code", "energy_above_hull_meV_per_atom": 0, "magnetic_order": "none"}, "notes_on_the_results": {"notes": ["The electrons lie in one valley at Γ.", "The permittivities are PBEsol's, with its gap widened by 1.65 eV, as much as HSE06 widens it between PBEsol's edges. 1/ε∞ − 1/ε₀, together with the polar phonons' energy, sets how strongly those of long wavelength scatter. At shorter wavelengths the scattering keeps more of PBEsol's own screening.", "The Seebeck coefficient and the power factor are from a model with these carriers alone, in which the conductivity is a power of the energy, fitted to the Boltzmann equation's solution. The power factor is the highest within the doping that the model covers, at about 6 × 10¹⁸ per cm³. The model leaves out scattering by dopants, screening by their carriers, and phonon drag. In our tests on 19 samples of seven crystals, within the doping that it covers, it gave 0.3 to 1.4 times the measured Seebeck coefficients, and typically 0.8 times. It gave 1.2 to 6 times four measured power factors. Whether a crystal with so wide a gap can be doped that far isn't calculated. With a third as many wavevectors the power factor is 19% higher.", "With PBEsol's own bands (conductivity mass 0.39 mₑ) and electronic permittivity (4.0), the mobility would be about the same. With a third as many wavevectors for the carriers, the mobility is 13% higher, so a finer mesh would probably lower it further. That is for the mean. The coarser mesh gives 140 along a, 110 along b and 200 along c."]}, "run_times": {"this_property": ["ABINIT, PBEsol search for band valleys with its ground state (14 atoms): 22 min on 32 vCPUs (AMD EPYC).", "ABINIT, PBEsol DFPT electron–phonon coupling with its ground state and iterative Boltzmann mobilities (14 atoms, 30-point q-mesh, k-meshes up to 40×24×84 near the band edge): 7.7 h on 60 vCPUs (AMD EPYC)."]}}